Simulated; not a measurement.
{"title": "On ScF₃(100) at its fivefold site, one Sc atom takes 1 Br in exchange for the surface's halide", "sort": "ligand exchange", "process": "A model of a step in thermal atomic layer etching. Materials and reagents are varied systematically, so this pair needn't be a known or workable etch.", "surface": "ScF₃(100) at its fivefold site. The reacting atom is one of the top Sc atoms, chosen for its low coordination. It starts with 5 F as neighbours, of which no F is terminal.", "notation": "Each energy is that of its equation's right side less the left, so it's negative where energy is released. What isn't in square brackets is a gas.", "series": [{"series": "On fluorides and fluorinated surfaces, a metal atom takes 1 Br in exchange for the surface's halide", "what_changes": "the surface", "here": "ScF₃(100) at its fivefold site"}, {"series": "On ScF₃(100) at its fivefold site, one Sc atom takes 1 of an anionic ligand in exchange for the surface's halide", "what_changes": "the ligand", "here": "Br"}, {"series": "On ScF₃(100) at its fivefold site, one Sc atom takes one Br after another", "what_changes": "their number", "here": 1}], "method": {"slab": "The slab was cut from the crystal, at r²SCAN+rVV10's lattice, as a stoichiometric and nonpolar one whose ending the learned potential PET-MAD chose. Both its sides were relaxed in r²SCAN+rVV10 before its lowest atoms were held. For this record DFT relaxed all but the 35 held atoms of the slab's 120 (Sc₃₀F₉₀), in a periodic cell of 12.72 by 12.72 Å at 90° (1.62 nm²) that is 32.5 Å high.", "dft": "Plane-wave PAW DFT in our DFT code, with a cutoff of 570 eV (around which the plane waves fade out), the Γ point alone, Gaussian smearing of 0.02 eV and a dipole correction. Each gas is one molecule in a box, at the same cutoff. Structures were converged on r²SCAN+rVV10's own forces, to 0.03 eV/Å unless a doubt says otherwise, by our optimiser, in which a learned potential only chooses the next point. Each energy is then a single point with a search for lower electronic states, magnetic ones included. The values in HSE06-D3(BJ), rev-vdW-DF2, RPBE and ωB97M-V are such single points on r²SCAN+rVV10's structures, and not those methods' own minima or saddles. RPBE has no dispersion term, so can put a state that dispersion binds, as it does a large adsorbed molecule, far too high.", "search": "Each changed surface was searched with the potential PET-MAD-S 1.6, learned from r²SCAN without spin, with D3(BJ) added, in 144 to 528 relaxations from random starts, short hot dynamics, ligands placed anew and hops of anions. Only forms in which every ligand is whole and bonded to the reacting atom, and no other metal atom has moved by over 1.6 Å, were counted. Those counts include a deeper search, from new starts and with more moves of anions, for the surface without its Sc atom and 3 F. The vacancy was also searched without the limit on moves. More starts were then made from these states' forms and their relatives' (with other ligands, or more or fewer, on this slab or a like one), and most were first relaxed and ranked with a second learned potential. Such a start led DFT to the given form of [the surface without its Sc atom and 3 F] and [the surface without its Sc atom and 3 F, with its other metal atoms free to change sites]. This record's counts and times leave out that ranking, and the starts that weren't kept. Molecules' shapes and spins were searched with the learned potential OrbMol-v2. DFT relaxed the lowest one or few of each, and its own lowest is given. A lower form may exist.", "crystal": "The bulk crystal is ScF₃ in the space group Pm-3m, relaxed in r²SCAN+rVV10, with a 5×5×5 mesh of k-points."}, "known_errors": ["This sort missed our check against the temperatures at which chlorosilanes and TiCl₄ begin to etch fluoride powders, which tests only an order. Over 17 cases, the energy of an atom's whole removal from one flat face in r²SCAN+rVV10 put 28 of 38 like pairs (74%) in the measured order, where the mark was 75% and chance gives 50%. Those cases rest on seven slabs, and no other ligand or sort of surface was tested.", "A search with twice the effort and another seed led DFT to a form of one of the changed surfaces over 0.1 eV lower in 11 of 46 repeated cases (by up to 1.33 eV). Those repeats were made without any deeper search. On halides, slabs with 1.5 to 2.1 times the atoms changed 12 cases' energies by 0.076 eV on average (2.1% of their mean size), and by at most 0.22. VASP, on the same structures and where it found the same total moments, changed 26 cases' energies by 0.035 eV on average (1.3% of their mean size), and by at most 0.18. A finer k-mesh changed 24 cases' energies by 0.007 eV on average (0.2% of their mean size), and by at most 0.08.", "With two or more ligands on the atom, one search alone can miss a far lower form. ", "Molecules and crystals passed our check of the changes between like cases, against measured or tabulated enthalpies, which include the vibrations that these energies lack. r²SCAN+rVV10's mean errors, with their shares of the enthalpies' mean size, were 0.17 eV (5%) for 19 sublimations of halides, 0.10 eV (9%) for 13 gaseous dimers and adducts, 0.31 eV (33%) for 9 gas reactions that each exchange two to four F for Cl (half of it from InF₃ alone) and 0.33 eV (35%) for 4 reactions that form gaseous acetylacetonates. In the first two groups its values mostly lie above the enthalpies. On r²SCAN+rVV10's structures the four shares were 4, 8, 50 and 52% in HSE06-D3(BJ); 11, 10, 39 and 46% in rev-vdW-DF2; 43, 42, 41 and 53% in RPBE; 4, 5, 35 and 24% in ωB97M-V.", "Energies are electronic ones, extrapolated to no smearing, with no zero-point, thermal or entropy terms and no spin–orbit coupling. They hold for this slab and coverage, and the slab's size wasn't varied for this case.", "These are differences between minima. No barrier was calculated, nor any decomposition of the ligands, and each gas is the one written molecule, though some would condense or form larger ones."], "doubts": ["Some of these results are doubtful; see the notes after them."], "values": [{"quantity": "energy to take up the last ligand from its acid", "definition": "[the starting surface] + HBr → [the surface with 1 Br on its Sc atom and 1 F fewer] + HF", "eV": {"r²SCAN+rVV10": -0.04, "HSE06-D3(BJ)": -0.08, "rev-vdW-DF2": 0.08, "RPBE": 0.28, "ωB97M-V": -0.09}, "agreement": "The 4 methods with dispersion disagree on the sign, and span 0.17 eV. RPBE, without dispersion, has the opposite sign to r²SCAN+rVV10."}, {"quantity": "energy for the atom to leave with its ligands", "definition": "[the surface with 1 Br on its Sc atom and 1 F fewer] → [the surface without its Sc atom and 3 F] + ScF₂Br", "eV": {"r²SCAN+rVV10": 5.14, "HSE06-D3(BJ)": 5.61, "rev-vdW-DF2": 4.84, "RPBE": 4.4, "ωB97M-V": 5.25}, "agreement": "The 4 methods with dispersion agree on the sign, and span 0.77 eV, or 15% of r²SCAN+rVV10's value. RPBE, without dispersion, has the same sign as r²SCAN+rVV10."}, {"quantity": "energy for the atom to leave as its plain halide", "definition": "[the starting surface] → [the surface without its Sc atom and 3 F] + ScF₃", "eV": {"r²SCAN+rVV10": 5.04, "HSE06-D3(BJ)": 5.53, "rev-vdW-DF2": 4.78, "RPBE": 4.57, "ωB97M-V": 5.09}, "agreement": "The 4 methods with dispersion agree on the sign, and span 0.75 eV, or 15% of r²SCAN+rVV10's value. RPBE, without dispersion, has the same sign as r²SCAN+rVV10."}, {"quantity": "energy of the whole removal from this site", "definition": "[the starting surface] + HBr → [the surface without its Sc atom and 3 F] + ScF₂Br + HF", "eV": {"r²SCAN+rVV10": 5.1, "HSE06-D3(BJ)": 5.53, "rev-vdW-DF2": 4.91, "RPBE": 4.68, "ωB97M-V": 5.16}, "agreement": "The 4 methods with dispersion agree on the sign, and span 0.62 eV, or 12% of r²SCAN+rVV10's value. RPBE, without dispersion, has the same sign as r²SCAN+rVV10."}, {"quantity": "energy of the vacancy's healing", "definition": "[the surface without its Sc atom and 3 F] → [the surface without its Sc atom and 3 F, with its other metal atoms free to change sites]", "eV": {"r²SCAN+rVV10": -0.47, "HSE06-D3(BJ)": -0.46, "rev-vdW-DF2": -0.44, "ωB97M-V": -0.5}}, {"quantity": "energy of the whole removal from the bulk crystal", "definition": "[one Sc atom's share of the bulk crystal] + HBr → ScF₂Br + HF", "eV": {"r²SCAN+rVV10": 3.82, "HSE06-D3(BJ)": 3.7, "rev-vdW-DF2": 3.4, "RPBE": 2.59, "ωB97M-V": 3.86}, "agreement": "The 4 methods with dispersion agree on the sign, and span 0.46 eV, or 12% of r²SCAN+rVV10's value. RPBE, without dispersion, has the same sign as r²SCAN+rVV10."}, {"quantity": "energy to take up the last ligand from another reagent", "definition": "[the starting surface] + SiBr₄ → [the surface with 1 Br on its Sc atom and 1 F fewer] + SiFBr₃", "eV": {"r²SCAN+rVV10": -0.59, "HSE06-D3(BJ)": -0.48, "rev-vdW-DF2": -0.4, "RPBE": -0.18, "ωB97M-V": -0.62}, "agreement": "The 4 methods with dispersion agree on the sign, and span 0.22 eV, or 37% of r²SCAN+rVV10's value. RPBE, without dispersion, has the same sign as r²SCAN+rVV10."}, {"quantity": "energy of the whole removal from this site by that reagent", "definition": "[the starting surface] + SiBr₄ → [the surface without its Sc atom and 3 F] + ScF₂Br + SiFBr₃", "eV": {"r²SCAN+rVV10": 4.55, "HSE06-D3(BJ)": 5.13, "rev-vdW-DF2": 4.43, "RPBE": 4.22, "ωB97M-V": 4.62}, "agreement": "The 4 methods with dispersion agree on the sign, and span 0.70 eV, or 15% of r²SCAN+rVV10's value. RPBE, without dispersion, has the same sign as r²SCAN+rVV10."}], "notes": ["The energies of leaving and removal are to the vacancy at the atom's own site. Adding the energy of healing gives them once its neighbours have moved. The healed form includes a wider rearrangement of the slab."], "states": {"about": "All of these are r²SCAN+rVV10's, unless a key names another method. An atom's number is its place in the cell, and a bonded neighbour is any atom within about 1.3 times the sum of the covalent radii. A slab's gap and edges are those of the whole thin slab at its k-points, surface states and underside included, so they aren't the material's own. Where a molecule has no bound empty level, its LUMO is a state of its box. The dipole is the whole cell's, and is positive where its positive end is on top. Numbers differ from state to state. Positions are those of the reacting atom, its ligands and their bonded neighbours, or of the atoms around a vacancy, with the vacuum along +z.", "each": [{"state": "the starting surface", "formula": "Sc₃₀F₉₀", "bonded_neighbours_Å": {"Sc23": "F70 1.92, F97 1.98, F98 1.99, F99 1.99, F92 1.99"}, "bonds_that_tie_it_to_the_surface_Å": {"Sc23": [1.92, 1.98, 1.99, 1.99, 1.99]}, "bader_charges_e": {"Sc23": 2.27}, "gap_eV": {"r²SCAN+rVV10": 5.96, "HSE06-D3(BJ)": 7.66}, "band_edges_from_the_vacuum_eV": {"r²SCAN+rVV10": {"highest_filled": -10.08, "lowest_empty": -4.12}, "HSE06-D3(BJ)": {"highest_filled": -11.18, "lowest_empty": -3.52}}, "dipole_e_Å": 0.01, "positions_Å": "Sc23 8.91 1.27 15.91; F70 8.82 1.41 13.99; F92 10.78 0.63 16.08; F97 9.55 3.12 16.28; F98 7.06 1.87 16.30; F99 8.31 -0.61 16.11"}, {"state": "the surface with 1 Br on its Sc atom and 1 F fewer", "formula": "Sc₃₀BrF₈₉", "other_starts_relaxed_by_dft_lie_higher_by_eV": [0.06, 0.22, 0.27], "bonded_neighbours_Å": {"Sc23": "F70 1.98, F98 2.00, F92 2.00, F97 2.04, F111 2.08, Br120 2.82"}, "bonds_that_tie_it_to_the_surface_Å": {"Sc23": [1.98, 2.0, 2.0, 2.04, 2.08]}, "ligands'_bonds_to_metal_atoms_Å": ["Br: Br120–Sc23 2.82, Br120–Sc24 2.67"], "rise_from_its_starting_place_Å": 0.01, "bader_charges_e": {"Sc23": 2.25, "Br120": -0.67}, "gap_eV": {"r²SCAN+rVV10": 4.33, "HSE06-D3(BJ)": 5.55}, "band_edges_from_the_vacuum_eV": {"r²SCAN+rVV10": {"highest_filled": -8.26, "lowest_empty": -3.93}, "HSE06-D3(BJ)": {"highest_filled": -8.85, "lowest_empty": -3.3}}, "dipole_e_Å": 0.18, "positions_Å": "Sc23 8.83 1.08 15.92; Sc24 7.68 -2.41 16.08; F70 8.91 1.54 13.99; F92 10.74 0.50 15.99; F97 9.49 2.98 16.30; F98 6.98 1.82 16.11; F111 8.22 -0.73 15.10; Br120 8.26 -0.68 18.03"}, {"state": "HBr", "formula": "HBr", "bonded_neighbours_Å": {"H1": "Br2 1.42"}, "bader_charges_e": {"H1": 0.13, "Br2": -0.13}}, {"state": "HF", "formula": "HF", "bonded_neighbours_Å": {"H1": "F2 0.92"}, "bader_charges_e": {"H1": 0.72, "F2": -0.72}}, {"state": "the surface without its Sc atom and 3 F", "formula": "Sc₂₉F₈₇", "other_starts_relaxed_by_dft_lie_higher_by_eV": [0.4, 0.5, 0.62, 0.79], "bonded_neighbours_Å": {"Sc13": "F39 1.91, F69 2.00, F68 2.00, F70 2.00, F61 2.01", "Sc25": "F100 1.99, F109 2.03, F77 2.04, F90 2.04, F99 2.08, F101 2.21", "Sc23": "F97 2.00, F108 2.01, F95 2.02, F71 2.03, F92 2.11, F96 2.16", "Sc24": "F74 1.98, F98 2.00, F94 2.00, F108 2.13, F97 2.13, F99 2.14", "Sc28": "F86 2.00, F105 2.01, F106 2.03, F89 2.04, F109 2.11, F100 2.14", "F95": "Sc23 2.02, Sc22 2.11", "F90": "Sc25 2.04, Sc29 2.09"}, "gap_eV": {"r²SCAN+rVV10": 5.6, "HSE06-D3(BJ)": 7.32}, "dipole_e_Å": 0.18, "positions_Å": "Sc13 8.92 1.25 11.89; Sc23 7.74 -3.77 15.88; Sc24 6.18 -6.68 15.83; Sc25 3.96 2.60 15.89; Sc28 1.01 4.07 15.81; F90 2.55 1.25 15.30; F95 9.05 -5.18 15.27"}, {"state": "ScF₂Br", "formula": "ScBrF₂", "bonded_neighbours_Å": {"Sc1": "F3 1.83, F2 1.83, Br4 2.46"}, "bader_charges_e": {"Sc1": 2.08, "F2": -0.7, "F3": -0.7, "Br4": -0.68}, "homo_lumo_gap_eV": {"r²SCAN+rVV10": 4.15, "HSE06-D3(BJ)": 4.98}, "positions_Å": "Sc1 7.88 7.49 8.22; F2 7.98 6.64 6.60; F3 6.63 6.88 9.40; Br4 9.37 9.36 8.79"}, {"state": "ScF₃", "formula": "ScF₃", "bonded_neighbours_Å": {"Sc1": "F3 1.84, F4 1.84, F2 1.84"}, "bader_charges_e": {"Sc1": 2.16, "F4": -0.72}}, {"state": "the surface without its Sc atom and 3 F, with its other metal atoms free to change sites", "formula": "Sc₂₉F₈₇", "other_starts_relaxed_by_dft_lie_higher_by_eV": [0.77, 0.79, 0.99, 1.0, 1.0, 1.1, 1.26], "bonded_neighbours_Å": {"Sc29": "F69 1.92, F96 1.96, F97 2.02, F91 2.02, F95 2.12", "F95": "Sc22 2.11, Sc29 2.12", "F69": "Sc29 1.92, Sc13 2.10", "F97": "Sc29 2.02, Sc23 2.17", "F96": "Sc29 1.96, Sc25 2.12", "F91": "Sc29 2.02, Sc26 2.12", "Sc26": "F81 1.95, F103 2.03, F104 2.04, F98 2.08, F109 2.09, F91 2.12", "Sc21": "F63 1.96, F105 2.04, F93 2.07, F107 2.10, F108 2.10, F92 2.10"}, "gap_eV": {"r²SCAN+rVV10": 5.53, "HSE06-D3(BJ)": 7.13}, "dipole_e_Å": 1.14}, {"state": "SiBr₄", "formula": "SiBr₄", "bonded_neighbours_Å": {"Si1": "Br4 2.19, Br3 2.19, Br5 2.19, Br2 2.19"}, "bader_charges_e": {"Si1": 2.72, "Br5": -0.68}}, {"state": "SiFBr₃", "formula": "SiBr₃F", "bonded_neighbours_Å": {"Si1": "F2 1.58, Br3 2.18, Br4 2.18, Br5 2.18"}, "bader_charges_e": {"Si1": 2.94, "F2": -0.86, "Br5": -0.69}}]}, "notes_on_the_results": {"doubts": ["In the surface without its Sc atom and 3 F, 3 atoms that lay over 6 Å from the site have moved by over 0.9 Å, so its energy includes a wider rearrangement, and may depend on the cell.", "Against the bulk crystal the vacancy costs 1.28 eV in r²SCAN+rVV10 but 1.83 in HSE06-D3(BJ), so its form may be peculiar to the former."]}, "run_times": ["r²SCAN+rVV10 relaxation in our DFT code, with the learned potential PET-MAD choosing the steps, 19 runs (116 to 120 atoms): 44 to 189 s each on 16 vCPUs (AMD EPYC, AMD EPYC 9755, Intel Xeon).", "r²SCAN+rVV10 single point in our DFT code, with a search for lower electronic states, 19 runs (116 to 120 atoms): 87 to 277 s each on 16 vCPUs (AMD EPYC, AMD EPYC 9755, Intel Xeon).", "search for low forms with the learned potential PET-MAD and D3(BJ), 3 runs (116 to 120 atoms): 1,313 to 2,608 s each on 16 vCPUs (AMD EPYC, Intel Xeon).", "search for low forms with the learned potential PET-MAD and D3(BJ), 3 runs (116 to 120 atoms): 1,536 to 3,007 s each on 32 vCPUs (AMD EPYC).", "rev-vdW-DF2 single point in our DFT code, with a search for lower electronic states, 4 runs (116 to 120 atoms): 55 to 125 s each on 16 vCPUs (AMD EPYC, AMD EPYC 9755).", "RPBE single point in our DFT code, with a search for lower electronic states, 4 runs (116 to 120 atoms): 38 to 95 s each on 16 vCPUs (AMD EPYC, AMD EPYC 9755).", "HSE06-D3(BJ) single point in our DFT code, with a search for lower electronic states, 3 runs (116 to 120 atoms): 18 to 24 s each on one H100.", "ωB97M-V single point in our DFT code, with a search for lower electronic states (120 atoms): 54 s on one H200.", "HSE06-D3(BJ) single point in our DFT code, with a search for lower electronic states (120 atoms): 806 s on 16 vCPUs (Intel Xeon).", "ωB97M-V single point in our DFT code, with a search for lower electronic states (120 atoms): 1,842 s on 16 vCPUs (AMD EPYC).", "search for a molecule's low forms with the learned potential OrbMol-v2, 6 runs (2 to 5 atoms): 9 to 16 s each on 8 vCPUs (AMD EPYC, Intel Xeon).", "r²SCAN+rVV10 relaxation of a molecule in our DFT code, with the learned potential OrbMol-v2 choosing the steps, 6 runs (2 to 5 atoms): 12 to 36 s each on 16 vCPUs (AMD EPYC, Intel Xeon).", "r²SCAN+rVV10 single point of a molecule in our DFT code, with a search for lower electronic states, 6 runs (2 to 5 atoms): 32 to 99 s each on 8 vCPUs (AMD EPYC, Intel Xeon).", "rev-vdW-DF2 single point of a molecule in our DFT code, with a search for lower electronic states, 6 runs (2 to 5 atoms): 18 to 38 s each on 8 vCPUs (AMD EPYC, Intel Xeon).", "RPBE single point of a molecule in our DFT code, with a search for lower electronic states, 6 runs (2 to 5 atoms): 9 to 18 s each on 8 vCPUs (AMD EPYC, Intel Xeon).", "HSE06-D3(BJ) single point of a molecule in our DFT code, with a search for lower electronic states, 3 runs (2 to 4 atoms): 19 to 24 s each on 8 vCPUs (AMD EPYC).", "ωB97M-V single point of a molecule in our DFT code, with a search for lower electronic states, 3 runs (2 to 4 atoms): 59 to 66 s each on 8 vCPUs (AMD EPYC).", "ωB97M-V single point in our DFT code, with a search for lower electronic states, 2 runs (116 atoms): 52 to 58 s each on one H100.", "HSE06-D3(BJ) single point of a molecule in our DFT code, with a search for lower electronic states (4 atoms): 21 s on 16 vCPUs (AMD EPYC).", "ωB97M-V single point of a molecule in our DFT code, with a search for lower electronic states (4 atoms): 77 s on 16 vCPUs (Intel Xeon).", "HSE06-D3(BJ) single point of a molecule in our DFT code, with a search for lower electronic states, 2 runs (5 atoms): 11 s each on one H200.", "ωB97M-V single point of a molecule in our DFT code, with a search for lower electronic states (5 atoms): 17 s on one H100.", "ωB97M-V single point of a molecule in our DFT code, with a search for lower electronic states (5 atoms): 17 s on one H200.", "r²SCAN+rVV10 single point of the bulk crystal in our DFT code, with a search for lower electronic states (4 atoms): 5 s on 16 vCPUs (AMD EPYC).", "rev-vdW-DF2 single point of the bulk crystal in our DFT code, with a search for lower electronic states (4 atoms): 4 s on 16 vCPUs (AMD EPYC).", "RPBE single point of the bulk crystal in our DFT code, with a search for lower electronic states (4 atoms): 5 s on 16 vCPUs (AMD EPYC).", "HSE06-D3(BJ) single point of the bulk crystal in our DFT code, with a search for lower electronic states (4 atoms): 13 s on one H200.", "ωB97M-V single point of the bulk crystal in our DFT code, with a search for lower electronic states (4 atoms): 16 s on one H200."]}